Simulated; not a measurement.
{"what": "the O 1s XPS line, atom by atom", "series": ["the O 1s line in this stack, by the atom's bonds and depth, with typical atoms of the commonest and the most unlike bondings", "the O 1s line of O in each bonding at an interface, from that of the amorphous Al₂O₃ there, by the stack"], "stack": "Al₂O₃ on In-terminated InAs(001)", "model": "The clean cell has 256 atoms and is 12.2 × 12.2 Å in the plane. It repeats 16 Å of InAs and 13 Å of amorphous Al₂O₃, with no vacuum. The cell is a periodic stack of 16 Å of InAs(001), at its own r²SCAN lattice in the plane, and 13 Å of amorphous Al₂O₃, of about 3.2 g/cm³. The channel's two faces have 34 In–O and 2 In–H bonds. The film has just enough oxygen to close every shell. The learned potentials NEP89 and PET-MAD melted the film and cooled it over about 140 ps, with restraints that kept the faces' chosen bonds, the layers and a small dipole, and kept it from crystallising. It was chosen from several such quenches for a clean gap and a weak field in the channel, in r²SCAN. r²SCAN made and undid 24 defects in it, to let it settle, and relaxed its atoms and its period. A real interface has many local structures, and this is only one model.", "method": "XPS binding energies by ΔSCF in VASP 6.6.1, with plane waves to 420 eV and PAW potentials, in the screened hybrid HSE06, the meta-GGA r²SCAN and the GGA PBEsol, each self-consistent. A binding energy is the total energy with one core electron taken from one atom, less the ground state's, with the atoms held. The valence electrons relax about the hole. The hole is spherical and has no spin, and the other core electrons are frozen, so there are no multiplets, spin–orbit splittings, satellites or widths. The structures were relaxed beforehand in our DFT code's HSE06. The runs have the one k-point (¼, ¼, ¼). The electron leaves the cell, and the hole's periodic images are removed by this study's own solution of Komsa and Pasquarello's model, with the layers' calculated optical permittivities. That leaves a lone hole at its nearest interface, with the thick layer on each side going on for ever, and with any layer of under 8.5 Å between them as it is. No layer has free carriers. The PAW files are Al_GW, As_GW, H, In_d and O. VASP's warning from BRMIX comes once, as a charged cell's run starts from neutral atoms' densities, and is harmless there. Where mixing didn't settle, a run went on by direct minimisation, and any error from FEXCP is that first try's.", "known_errors": "Against measurements, this study's HSE06 values (r²SCAN's at metals) were off on average by 0.32 eV (28.4%) in 55 shifts of atoms at interfaces or defects (with the right sign in 50 of the 51 of 0.3 eV or more), 0.33 eV (12.1%) in 16 shifts between layers (with the right sign in 16 of the 16 of 0.3 eV or more) and 0.42 eV (42% of a typical shift of 1 eV) in 38 lines counted from another element's or from a metal's Fermi level. Our marks are 25% with nine right signs in ten for each of the first two groups, and 0.5 eV for the third. By those, the first misses. Without GeO₂'s values, whose miss led us to change Ge's PAW file, the first group was 0.29 eV (26.6%) off, and the first misses. 49 more measured values have no calculated one. A measured peak's assignment to a bonding is itself often inferred, and some were measured on another shell, as Ga's and Ge's 3d. Of the shifts in the first two groups, O's 12 were 0.50 eV (32.1%) off. As a test of the frozen core, HSE06's shifts between gas molecules were set against all-electron ΔSCF in PySCF: O 1s was, on average over 15 shifts, 0.02 eV (1%) off. In r²SCAN, a cell of twice the area moved six shifts in three clean stacks by up to 0.04 eV (4% of a shift of 1 eV), and a 4 × 4 mesh of k-points by up to 0.01. A shift between two layers includes this model's interface dipole. Its error can only be judged from the band offsets, which have the functional's own error too. In our DFT code's HSE06 its barrier for holes from InAs into amorphous Al₂O₃, as a mean over its interfaces, is 0.59 eV (22%) under the median of 2 laboratories' measurements.", "conventions": "A shift is positive where the binding energy is higher, and counts from a layer's mean line in the clean stack: O 1s from that of the amorphous Al₂O₃. A mean line is that of the layer's regular inner atoms, with their mean initial state and the mean screening of up to three of them. A shift's initial-state part is that of the core's Kohn–Sham level in the ground state, and its final-state part is the rest, which comes from how the hole is screened. Each binding energy is calculated as a difference from the same line in a gas, and put on an absolute scale by the measured O 1s at 539.9 eV in H₂O (as given in Huang, J. Chem. Theory Comput., 20, 7990, 2024). A shift uses no measured value. The valence edge of InAs is its bulk's, at the layer's middle in the clean stack, in each functional's own bands, and a crystal's includes spin–orbit coupling. Its distance from this cell's last filled level is our DFT code's, with r²SCAN's for PBEsol. A measurement from the Fermi level is higher by that level's height over the edge. An IAO charge is an atom's charge in our DFT code's intrinsic atomic orbitals, in HSE06, without the hole. Atoms keep their numbers in the clean stack. A depth counts from the plane that divides two layers, which an interface's own atoms can lie on either side of. Interface 1 is the upper cation-terminated (001) face of InAs under Al₂O₃. Interface 2 is the lower cation-terminated (001) face of InAs under Al₂O₃.", "mean_lines": [{"line": "O 1s", "layer": "amorphous Al₂O₃", "inner_atoms": 55, "of_which_a_hole_counts_in_the_mean": 3, "shift_eV": "the zero", "O 1s binding energy from the valence edge of InAs, eV": {"HSE06": 530.47, "r²SCAN": 530.74, "PBEsol": 530.93}, "standard_deviation_of_their_initial_state_shifts_in_PBEsol_eV": 0.5, "slope_of_the_layer's_initial_state_shifts_along_z_in_PBEsol_eV_per_nm": -0.25, "part of the line that is screening by the other layers, in the continuum model, eV": -0.16}], "atoms_with_a_hole": [{"atom": "O91", "place": "0.1 Å into the amorphous Al₂O₃ from interface 1", "bonds_angstrom": {"Al151": 1.76, "In81": 2.102, "In88": 2.226}, "bond_angles_degrees": [101, 123, 130], "iao_charge": -0.86, "O 1s shift, eV": {"HSE06": -0.89, "r²SCAN": -0.94, "PBEsol": -0.92}, "parts_of_PBEsol's_shift_eV": {"initial_state": 0.41, "final_state": -1.33}}, {"atom": "O96", "place": "1.3 Å into the amorphous Al₂O₃ from interface 1", "bonds_angstrom": {"Al113": 1.734, "Al120": 1.77, "In84": 2.346}, "bond_angles_degrees": [105, 125, 126], "iao_charge": -0.9, "O 1s shift, eV": {"HSE06": -0.25, "r²SCAN": -0.28, "PBEsol": -0.32}, "parts_of_PBEsol's_shift_eV": {"initial_state": 0.3, "final_state": -0.62}}, {"atom": "O126", "place": "1.4 Å into the amorphous Al₂O₃ from interface 1", "bonds_angstrom": {"Al247": 1.781, "Al151": 1.789, "Al200": 1.82}, "bond_angles_degrees": [103, 113, 142], "iao_charge": -0.91, "O 1s shift, eV": {"HSE06": 0.14, "r²SCAN": 0.13, "PBEsol": 0.09}, "parts_of_PBEsol's_shift_eV": {"initial_state": 0.34, "final_state": -0.25}}, {"atom": "O215", "place": "1.6 Å into the amorphous Al₂O₃ from interface 1", "bonds_angstrom": {"Al194": 1.69, "Al136": 1.737}, "bond_angles_degrees": [143], "iao_charge": -0.94, "O 1s shift, eV": {"HSE06": -1.46, "r²SCAN": -1.45, "PBEsol": -1.44}, "parts_of_PBEsol's_shift_eV": {"initial_state": -1.07, "final_state": -0.37}}, {"atom": "O212", "place": "3.1 Å into the amorphous Al₂O₃ from interface 1", "bonds_angstrom": {"Al113": 1.763, "Al204": 1.77, "Al169": 2.052, "Al192": 2.215}, "iao_charge": -0.89, "O 1s shift, eV": {"HSE06": 0.56, "r²SCAN": 0.54, "PBEsol": 0.52}, "parts_of_PBEsol's_shift_eV": {"initial_state": 0.64, "final_state": -0.12}}, {"atom": "O229", "place": "5.3 Å into the amorphous Al₂O₃ from interface 1", "bonds_angstrom": {"Al251": 1.742, "Al204": 1.758, "Al169": 1.774}, "bond_angles_degrees": [102, 111, 147], "iao_charge": -0.91, "O 1s shift, eV": {"HSE06": 0.69, "r²SCAN": 0.68, "PBEsol": 0.64}, "parts_of_PBEsol's_shift_eV": {"initial_state": 0.37, "final_state": 0.27}}, {"atom": "O168", "place": "5.6 Å into the amorphous Al₂O₃ from interface 2", "bonds_angstrom": {"Al251": 1.715, "Al127": 1.739}, "bond_angles_degrees": [126], "iao_charge": -0.94, "O 1s shift, eV": {"HSE06": -1.05, "r²SCAN": -1.02, "PBEsol": -1.01}, "parts_of_PBEsol's_shift_eV": {"initial_state": -0.82, "final_state": -0.19}}, {"atom": "O250", "place": "5.3 Å into the amorphous Al₂O₃ from interface 2", "bonds_angstrom": {"Al153": 1.806, "Al173": 1.873, "Al175": 1.924}, "bond_angles_degrees": [108, 122, 130], "iao_charge": -0.88, "O 1s shift, eV": {"HSE06": 0.01, "r²SCAN": 0.0, "PBEsol": 0.01}, "parts_of_PBEsol's_shift_eV": {"initial_state": 0.13, "final_state": -0.12}}, {"atom": "O198", "place": "5.2 Å into the amorphous Al₂O₃ from interface 2", "bonds_angstrom": {"Al142": 1.758, "Al217": 1.784, "Al232": 2.085}, "bond_angles_degrees": [99, 123, 128], "iao_charge": -0.89, "O 1s shift, eV": {"HSE06": -0.83, "r²SCAN": -0.82, "PBEsol": -0.76}, "parts_of_PBEsol's_shift_eV": {"initial_state": -0.61, "final_state": -0.15}}, {"atom": "O221", "place": "3.1 Å into the amorphous Al₂O₃ from interface 2", "bonds_angstrom": {"Al241": 1.781, "Al161": 1.86, "Al196": 1.925, "Al160": 2.281}, "iao_charge": -0.9, "O 1s shift, eV": {"HSE06": -0.55, "r²SCAN": -0.55, "PBEsol": -0.5}, "parts_of_PBEsol's_shift_eV": {"initial_state": -0.31, "final_state": -0.19}}, {"atom": "O109", "place": "0.1 Å into the InAs from interface 2", "bonds_angstrom": {"Al139": 1.711, "In5": 2.006}, "bond_angles_degrees": [140], "iao_charge": -0.91, "O 1s shift, eV": {"HSE06": -2.16, "r²SCAN": -2.15, "PBEsol": -2.06}, "parts_of_PBEsol's_shift_eV": {"initial_state": -0.81, "final_state": -1.25}}, {"atom": "O103", "place": "0.2 Å into the InAs from interface 2", "bonds_angstrom": {"Al248": 1.804, "In7": 2.052, "In8": 2.126}, "bond_angles_degrees": [112, 123, 125], "iao_charge": -0.85, "O 1s shift, eV": {"HSE06": -1.31, "r²SCAN": -1.33, "PBEsol": -1.24}, "parts_of_PBEsol's_shift_eV": {"initial_state": 0.06, "final_state": -1.3}}], "agreement_of_the_functionals_on_those_shifts": {"margin": 0.1, "all methods": {"on_each_atom's_sign": {"agree": 10, "disagree": 0, "too_close_to_tell": 2}, "on_each_pair's_order": {"agree": 63, "disagree": 0, "too_close_to_tell": 3}}, "r²SCAN against HSE06": {"on_each_atom's_sign": {"agree": 11, "disagree": 0, "too_close_to_tell": 1}, "on_each_pair's_order": {"agree": 64, "disagree": 0, "too_close_to_tell": 2}, "mean_difference": -0.0075, "mean_absolute_difference_as_percent_of_the_mean_size": 2.1, "mean_absolute_difference_in_changes_between_atoms_as_percent_of_their_mean_size": 2.4}, "PBEsol against HSE06": {"on_each_atom's_sign": {"agree": 10, "disagree": 0, "too_close_to_tell": 2}, "on_each_pair's_order": {"agree": 63, "disagree": 0, "too_close_to_tell": 3}, "mean_difference": 0.00917, "mean_absolute_difference_as_percent_of_the_mean_size": 6.0, "mean_absolute_difference_in_changes_between_atoms_as_percent_of_their_mean_size": 6.7}}, "PBEsol's initial-state shifts of all the O atoms, with no hole": [{"layer": "amorphous Al₂O₃", "bonded_to": "two Al", "atoms": 8, "mean_eV": -0.87, "range_eV": [-1.07, -0.62]}, {"layer": "amorphous Al₂O₃", "bonded_to": "three Al", "atoms": 64, "mean_eV": 0.07, "range_eV": [-1.05, 0.94]}, {"layer": "amorphous Al₂O₃", "bonded_to": "four Al", "atoms": 6, "mean_eV": 0.26, "range_eV": [-0.31, 0.77]}, {"layer": "amorphous Al₂O₃", "bonded_to": "three Al and one In", "atoms": 1, "mean_eV": -0.09}, {"layer": "amorphous Al₂O₃", "bonded_to": "two Al and one In", "atoms": 14, "mean_eV": 0.3, "range_eV": [-0.11, 0.88]}, {"layer": "amorphous Al₂O₃", "bonded_to": "one Al and one In", "atoms": 3, "mean_eV": -0.85, "range_eV": [-0.94, -0.79]}, {"layer": "amorphous Al₂O₃", "bonded_to": "two In and one Al", "atoms": 8, "mean_eV": 0.26, "range_eV": [-0.26, 0.67]}], "median minutes for one hole on 32 CPUs, with each functional starting from the last one's orbitals": {"PBEsol": 4.3, "r²SCAN": 5.5, "HSE06": 31.5}, "run_times": ["single points of the ground state in VASP, in PBEsol, then r²SCAN, then HSE06 (256 atoms): 3,661 s on 32 vCPUs (AMD EPYC).", "single points with a core hole in VASP, in PBEsol, then r²SCAN, then HSE06, 12 runs (256 atoms): 1,931 to 3,738 s each on 32 vCPUs (AMD EPYC, Intel Xeon)."]}